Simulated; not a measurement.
{"formula": "NaZnPO4", "space_group": "P2_1/c", "property": "spin–orbit splittings at the band edges", "method": {"name": "r²SCAN with spin–orbit coupling", "program": "dft", "known_error": "In our tests on 11 semiconductors with no atom heavier than tellurium, r²SCAN's split-off energies were typically 5% under the measured ones (in Carrier and Wei, arXiv:cond-mat/0403409), while its gaps are usually too narrow, and its spin splittings have had only one test against measurement (Sakano et al., arXiv:1205.3005)."}, "notes": ["The bands, and so the gap, were made self-consistent with spin–orbit coupling, with no atom moved.", "The crystal has an inversion, which with time reversal keeps every level twofold, so no band's spins are split.", "Coordinates of k are in the reciprocal axes of the conventional cell.", "The remaining notes are on the crystal's structure and ground state.", "The gap in r²SCAN is typically 20 to 30% too narrow, by our tests."], "structure": {"cell": {"a": 5.201, "b": 9.957, "c": 8.991, "beta": 124.95}, "sites": [["Na", "4e", 0.2007, 0.1164, 0.4841], ["Zn", "4e", 0.3019, 0.6699, 0.5068], ["P", "4e", 0.4202, 0.0983, 0.2195], ["O", "4e", 0.1126, 0.1265, 0.202], ["O", "4e", 0.3055, 0.6441, 0.087], ["O", "4e", 0.4164, 0.1745, 0.0701], ["O", "4e", 0.4724, 0.553, 0.714]], "relaxed_in": "r²SCAN", "starting_structure": "a calculated one from the Materials Project"}, "values": {"r²SCAN_gap_without_the_coupling_eV": 4.58, "r²SCAN_gap_with_the_coupling_eV": 4.57, "valence_top_at": "zone-boundary point k = (0.5, 0, 0)", "conduction_bottom_at": "Γ", "valence_spin_splitting_meV": 0, "valence_spin_splitting_coefficient_α_eV_Å": 0, "conduction_spin_splitting_meV": 0, "conduction_spin_splitting_coefficient_α_eV_Å": 0}, "ground_state": {"method": "r²SCAN", "program": "dft", "energy_above_hull_meV_per_atom": 0, "magnetic_order": "none"}, "notes_on_the_results": {"notes": ["Without the coupling, neither edge is a threefold level that lies clear of the other bands, so no split-off energy is given."]}, "run_times": {"this_property": ["r²SCAN+SOC single point with band energies (28 atoms, 24 k-points, with a search for the band edges over many further k-points): 22 s on 16 vCPUs (AMD EPYC)."]}}